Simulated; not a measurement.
{"formula": "MgNb2O6", "space_group": "Pbcn", "property": "lattice thermal conductivity", "of": {"temperature_K": 600}, "method": {"name": "the phonons' Boltzmann equation with three-phonon, four-phonon and isotope scattering, and wave-like tunnelling between branches, on forces from r²SCAN", "program": "The DFT code, phono3py 4.13 and FourPhonon 1.3, with our own scripts for the force constants", "known_error": "In our test of r²SCAN near 300 K on 44 crystals that are bonded in three dimensions, it lay typically 13% above single crystals' measured values and 50% above polycrystals', and one in ten was off by a factor of 2."}, "notes": ["The conductivity is a mean over directions, for the perfect lattice as it is at 0 K, whether or not that survives to this temperature.", "The force constants were fitted to the forces in 40 randomly displaced supercells, with Born charges found by perturbation theory with r²SCAN.", "The strongest bonds set the cubic forces' share, which says little of a loosely held atom.", "The carriers' medians are weighted by the heat that each mode carries, and that of the free path needn't be the product of the other two. These medians follow whichever modes still carry the heat, so more scattering can raise them.", "Branches are counted from the lowest at each wavevector.", "The phonons' mesh has 147 wavevectors, and a listed mode's share of the heat is that of all its equivalent wavevectors together. The modes nearest Γ also stand for the longer waves that the mesh misses, so their shares, and those of the lowest frequencies, depend on the mesh.", "Tunnelling between branches is in the conductivity, and is left out of the shares of the heat and of the medians. Tunnelling isn't calculated again for any figure in grains, with one isotope or without four-phonon scattering.", "The grains' walls are taken to scatter every phonon.", "Wavevectors q are in the reciprocal axes of the conventional cell.", "The remaining notes are on the crystal's structure and ground state.", "In a wide-gap oxide of Ti, V, Nb, Ta, Mo or W, the gap in r²SCAN is typically 0 to 15% below the measured edge of absorption, by our tests."], "structure": {"cell": {"a": 14.218, "b": 5.716, "c": 5.028}, "sites": [["Mg", "4c", 0, 0.1655, 0.25], ["Nb", "8d", 0.1597, 0.3161, 0.748], ["O", "8d", 0.0793, 0.1154, 0.5904], ["O", "8d", 0.0958, 0.3948, 0.0714], ["O", "8d", 0.2444, 0.375, 0.4202]], "relaxed_in": "r²SCAN", "starting_structure": "a measured one from the Crystallography Open Database"}, "values": {"conductivity_W_per_m_K": 3.3, "conductivity_by_axis_W_per_m_K": {"a": 2.9, "b": 2.7, "c": 4.3}, "isotopically_pure_conductivity_W_per_m_K": 3.3, "conductivity_in_100_nm_grains_W_per_m_K": 2.8, "lattice_thermal_diffusivity_mm2_per_s": 1.0, "isochoric_heat_capacity_MJ_per_m3_K": 3.34, "heat_carriers": {"median_free_path_nm": 15, "median_speed_km_per_s": 3.4, "median_lifetime_ps": 4.2, "percent_of_heat_capacity_that_carries_half_the_heat": 0.59}, "frequency_below_which_heat_is_carried_cm-1": {"50%": 76, "90%": 258}, "percent_of_heat_by_frequency_cm-1": {"0 to 50": 25, "50 to 100": 44, "100 to 150": 12, "150 to 200": 6, "200 to 250": 3, "250 to 300": 3, "300 to 350": 2, "350 to 400": 1, "over 400": 5}, "percent_of_heat_by_branch": {"1": 23, "2": 19, "3": 19, "4": 4, "5": 8, "6": 3, "7 to 108": 24}, "modes_that_carry_the_most_heat": [{"branch": 3, "at": "q = (1/3, 0, 0)", "equivalent_wavevectors": 2, "frequency_cm-1": 53, "speed_km_per_s": 6.4, "lifetime_ps": 11, "percent_of_heat": 4.6}, {"branch": 1, "at": "q = (1/3, 1/7, 0)", "equivalent_wavevectors": 4, "frequency_cm-1": 40, "speed_km_per_s": 3.4, "lifetime_ps": 23, "percent_of_heat": 4.6}, {"branch": 3, "at": "q = (0, 0, 1/7)", "equivalent_wavevectors": 2, "frequency_cm-1": 68, "speed_km_per_s": 6.5, "lifetime_ps": 8.0, "percent_of_heat": 4.1}, {"branch": 1, "at": "q = (1/3, 0, 1/7)", "equivalent_wavevectors": 4, "frequency_cm-1": 45, "speed_km_per_s": 3.6, "lifetime_ps": 15, "percent_of_heat": 3.7}, {"branch": 1, "at": "q = (1/3, 1/7, 1/7)", "equivalent_wavevectors": 8, "frequency_cm-1": 54, "speed_km_per_s": 3.6, "lifetime_ps": 7.3, "percent_of_heat": 3.1}, {"branch": 5, "at": "q = (1/3, 0, 1/7)", "equivalent_wavevectors": 4, "frequency_cm-1": 88, "speed_km_per_s": 5.8, "lifetime_ps": 4.2, "percent_of_heat": 2.6}, {"branch": 3, "at": "q = (0, 1/7, 0)", "equivalent_wavevectors": 2, "frequency_cm-1": 54, "speed_km_per_s": 6.2, "lifetime_ps": 6.3, "percent_of_heat": 2.4}, {"branch": 1, "at": "q = (0, 1/7, 1/7)", "equivalent_wavevectors": 4, "frequency_cm-1": 49, "speed_km_per_s": 3.8, "lifetime_ps": 8.8, "percent_of_heat": 2.3}], "heat_capacity_weighted_anharmonic_linewidth_percent_of_frequency": 3.9, "cubic_forces_at_classical_thermal_displacements_percent_of_harmonic": 20, "four_phonon_percent_of_heat_carrying_phonons_scattering": 7, "tunnelling_percent_of_conductivity": 27}, "ground_state": {"method": "r²SCAN", "program": "dft", "energy_above_hull_meV_per_atom": 0, "magnetic_order": "none"}, "notes_on_the_results": {"notes": ["The conductivity would be 5% higher without four-phonon scattering, and unchanged in the relaxation-time approximation.", "Our own correction for the longest sound waves, which phono3py's mesh samples poorly, gives 13% of the conductivity.", "A separate calculation of its harmonic spectrum, by frozen waves, found no imaginary mode at its own wavevectors."]}, "run_times": {"this_property": ["Drawing of randomly displaced supercells: 3 s on 4 vCPUs (AMD EPYC).", "r²SCAN single point, 44 runs: from 10 s (108 atoms, 3 k-points) to 59 s (180 atoms, 6 k-points) on 16 vCPUs, summing to 16 min.", "r²SCAN DFPT permittivity and Born charges with their ground state (36 atoms, 24 k-points, further k-points of its own for the field's response): 18 s on 16 vCPUs (AMD EPYC).", "phono3py and FourPhonon, phonon Boltzmann transport with three-phonon scattering and randomly sampled four-phonon processes, after a fit of force constants to given forces (36 atoms, 147 three-phonon q-points): 12 min on 16 vCPUs (AMD EPYC).", "Together these used 7.8 vCPU-hours."]}}